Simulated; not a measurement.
{"formula": "YBi(AsO4)2", "space_group": "I-4m2", "property": "dielectric response", "method": {"name": "r²SCAN perturbation theory, at 0 K", "program": "dft", "known_error": "In our tests of r²SCAN on salts of Pb or Bi, without spin–orbit coupling, the static permittivity was typically 17% from the measured one and up to 68% (12 crystals), and no electronic permittivity under 10 was compared with a measurement."}, "notes": ["The indices and the reflectance, at normal incidence, hold well below the gap and above the vibrations, and the polarisability is by Clausius and Mossotti's relation. A single permittivity is a mean over directions, and the single index and the reflectance follow from the mean electronic permittivity. The principal indices are listed lowest first, and the birefringence is their spread.", "Tensors have x along a and y in the plane of a and b, and a Born tensor is that of the atom at its site's listed position, with a row for each direction of the field. An element's sites are numbered in the structure's order.", "The listed frequencies are harmonic, at Γ and transverse, with each degenerate set given once. Stability away from Γ wasn't calculated.", "The static permittivity is for a cell that keeps its shape, so it leaves out any part from a piezoelectric strain.", "The remaining notes are on the crystal's structure and ground state.", "With spin–orbit coupling a gap in r²SCAN is usually too narrow, so it needn't be nearer the real one than the gap without."], "structure": {"cell": {"a": 7.176, "c": 6.371}, "sites": [["Y", "2a", 0, 0, 0], ["Bi", "2c", 0, 0.5, 0.25], ["As", "2b", 0, 0, 0.5], ["As", "2d", 0, 0.5, 0.75], ["O", "8i", 0.1764, 0, 0.676], ["O", "8i", 0.3171, 0, 0.0825]], "relaxed_in": "r²SCAN", "starting_structure": "a calculated one, made by putting other elements into a structure from the Materials Project or the Crystallography Open Database and relaxing it with the learned potential PET-OMat"}, "values": {"static_permittivity": 16.3, "electronic_permittivity": 3.87, "ionic_permittivity": 12.5, "refractive_index": 1.97, "principal_refractive_indices": [1.929, 1.929, 2.042], "birefringence": 0.113, "reflectance_below_the_gap": 0.106, "electronic_polarisability_Å3_per_formula_unit": 19.1, "static_permittivity_tensor": [[14.8, 0, 0], [0, 14.8, 0], [0, 0, 19.5]], "electronic_permittivity_tensor": [[3.72, 0, 0], [0, 3.72, 0], [0, 0, 4.17]], "born_charges_e": [{"site": "Y", "mean": 4.09, "tensor": [[4.1, 0, 0], [0, 4.1, 0], [0, 0, 4.09]]}, {"site": "Bi", "mean": 5.15, "tensor": [[4.94, 0, 0], [0, 4.94, 0], [0, 0, 5.57]]}, {"site": "As1", "mean": 3.95, "tensor": [[3.62, 0, 0], [0, 3.62, 0], [0, 0, 4.62]]}, {"site": "As2", "mean": 3.57, "tensor": [[2.94, 0, 0], [0, 2.94, 0], [0, 0, 4.84]]}, {"site": "O1", "mean": -2.15, "tensor": [[-3.24, 0, -0.88], [0, -1.04, 0], [-0.49, 0, -2.17]]}, {"site": "O2", "mean": -2.04, "tensor": [[-2.56, 0, -0.16], [0, -0.96, 0], [-0.36, 0, -2.61]]}], "infrared_active_frequencies_cm-1": [105, 105, 120, 184, 196, 227, 244, 265, 329, 406, 414, 469, 753, 789, 821, 854], "permittivity_that_each_adds": [1.84, 0.56, 3.31, 1.8, 1.43, 0.01, 1.12, 0.1, 0.89, 0.43, 0.0, 0.05, 0.57, 0.11, 0.22, 0.03], "other_optical_frequencies_cm-1": [78, 183, 219, 321, 396, 468, 848, 863], "highest_polar_longitudinal_frequency_cm-1": 915}, "ground_state": {"method": "r²SCAN", "program": "dft", "energy_above_hull_meV_per_atom": 13, "magnetic_order": "none"}, "notes_on_the_results": {"notes": ["Of the 12.5 that the ions add to the mean permittivity, 3.31 comes from the vibration at 120 cm⁻¹ (kinetic energy 53% O, 26% Bi and 21% As), 1.84 from that at 105 cm⁻¹ (56% Bi, 24% Y and 11% O) and 1.80 from that at 184 cm⁻¹ (57% Y, 31% O and 12% As). The polar vibrations' mean frequency, weighted by what each adds and taken over inverse squares, is 148 cm⁻¹.", "The lowest optical vibration's kinetic energy is 100% O, and the highest one's 100% O.", "The remaining notes are on the crystal's structure and ground state.", "Without spin–orbit coupling, a wide gap in r²SCAN of an oxide of Bi is typically within about 10% of the measured edge of absorption."]}, "run_times": {"this_property": ["r²SCAN DFPT Γ-point phonons, permittivity and Born charges with their ground state (12 atoms, 4×4×4 k-mesh, further k-points of its own for the field's response): 28 s on 16 vCPUs (AMD EPYC)."]}}